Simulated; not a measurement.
{"subject": "A step of wet etching: the Si–N bond of Si(NHSiH₃)₂(OH)–NHSiH₃, attacked in water by water, helped by H₂PO₄⁻, with 3 further water molecules", "context": "The cluster is a free molecule that stands for one site of silicon nitride, with no lattice to hold it. The etchant is met in phosphate buffers. Clusters and etchants are crossed systematically, so this needn't be a workable etch, and one step's rate isn't a film's etch rate.", "cluster_smiles": "O[Si:1](N[SiH3])(N[SiH3])[NH:2][SiH3]", "etchant_smiles": "[OH2:3].[O-]P(O)(O)=O", "numbered_atoms": "1 is the centre, 2 leaves it, and 3 or an atom like it attacks. Protons on N, O, S and halogens are free to move, so the names are of the starting forms.", "total_charge": -1, "method": {"search": "A learned potential (OrbMol-v2), with a correction for the solvent that we fitted to DFT, searched at random for the complexes, intermediates and saddles, with protons passing directly or by way of the other molecules. It kept only paths on which the named etchant breaks the named bond, though a water may bind the centre too, and which leave the cluster's other bonds whole. So an attack by another of the molecules, on another bond or on a capping group may be faster. Most of that search ran on a quicker network that we taught to copy the potential, which then refined the lowest. All structures are closed shells, so no path by way of radicals, or of the solid's own electrons and holes, was searched.", "structures_and_vibrations": "B3LYP-D4 in PySCF, in a C-PCM continuum of water with SMD's radii (but at least 2 Å for metals), then converged the lowest candidates, followed each saddle downhill to both its ends by relaxations in short steps, and gave the vibrations, by differences of its forces. Its basis is def2-SVP on H to F, and def2-TZVP on heavier atoms without the main groups' f functions, with diffuse functions on N, chalcogens and halogens. Every structure, vibration and energy here is from DFT or beyond. ", "energies": "Final energies are single points by PySCF, in the def2-TZVPD basis with density fitting, in SMD's continuum of water at 25 °C, with SMD18's radii for Br and I and at least 2 Å for each metal. Elements past Kr have def2's scalar-relativistic core potentials, and there is no other relativity, no spin–orbit coupling and no counterpoise correction. The second continuum is C-PCM, with 1.2 times the van der Waals radii (1.32 Å for H, and at least 2.4 Å for metals) and no surface tensions. The values in a vacuum are on the same structures. There most ions with two or more negative charges don't bind their last electrons, which only the basis holds in. CCSD(T) is a composite estimate of its basis limit in a vacuum, with ωB97M-V's solvation energy added: Hartree–Fock in quadruple zeta, MP2's correlation extrapolated from triple and quadruple zeta (both by PySCF), and Psi4's DLPNO-CCSD(T) less its local MP2 in triple zeta, with its normal cut-offs, but for a tight one on pairs and looser ones on triples. The bases are jun-cc-pV(n+d)Z for H, B to F and Al to Cl, cc-pwCVnZ for the d block, and aug-cc-pwCVnZ less its highest diffuse shell for the heavier p block, with core potentials from Cu on. The d block's outer cores and the heavier p block's d shells are correlated, and other cores are frozen. On 14 small reactions of ours, the local approximation was 0.014 eV (0.6% of their mean size) from canonical CCSD(T) on average, and at most 0.04 eV (3%), and bound every complex a little too weakly.", "charges_and_bond_orders": "Charges, Wiberg's bond orders (both in intrinsic atomic orbitals) and frontier levels are ωB97M-V's in SMD. Atoms are numbered by their lines in that point's own structure, and angles are in degrees.", "free_energies": "A free energy adds to each method's energy the zero-point and thermal terms of a rigid rotor and harmonic oscillator, with Grimme's free-rotor entropy for soft modes, at 1 mol/L. Each state is the lowest arrangement that was found for it, with no symmetry number or entropy of conformers, so values are for one bond. Changes of conformer and of hydrogen bonds, the moves of protons away from an intermediate's centre or within the reactants' and products' complexes, and a metal's uptake of water are all taken to be fast.", "barriers_and_rates": "The barrier is the largest rise in free energy along the path, from the separate reactants, their complex, or any intermediate that is reached before that rise's top. B3LYP-D4, with estimated thermal terms, judges which minima off the path are so reached. But where such a minimum seemed deep enough to raise the barrier, and its way in lay within about 30 kJ/mol of that top, ωB97M-V at 25 °C settles it for all methods. Every method's barrier is along the path that is lowest by ωB97M-V, which needn't be its own lowest. Rates are Eyring's, with no tunnelling or recrossing. The continuum is that of pure water at 25 °C at every temperature, which is a rough stand-in for a hot or concentrated bath, and its own entropy is counted in the energy. Bringing molecules together costs a gas's entropy here, so a barrier from the separate reactants probably grows too fast with temperature, by roughly 15 kJ/mol in 100 K, and these rates give no reliable activation energy."}, "known_errors": "These calculations missed their check against measurements, in every method. On 31 measured rates of molecules in water, ωB97M-V's barriers are 13 kJ/mol (17%) off on average, which is over a hundredfold in rate. It orders 49 of 53 clearly different pairs of molecules' rates rightly, but its differences are about as far off as the measured ones are large. Against 19 etch rates of Si, Ge and their compounds, each taken as one site's barrier, it's 27 kJ/mol (30%) off, and orders only 16 of 21 clear pairs rightly, so it doesn't predict selectivities. Its 22 activation energies are 30 kJ/mol (51%) too low on average. No molecule tested an oxidation, fluoride's attack on Si, or any bond of Si or Ge but Si–O, and nothing tested HfO₂, ZrO₂, a low-k film or any III–V compound but AlN. For Si–N bonds, ωB97M-V's barriers are 38 kJ/mol (40%) too low on average against six etch rates of silicon nitride, and they wrongly make it faster than silica in dilute HF. Water's own path also runs in such a bath, so a barrier above water's doesn't mean that this etchant slows the step. In our own tests, three new searches in place of the one, with an earlier and less thorough way of following them up, moved 102 barriers by 4 kJ/mol (6%) on average, 13 of them by over 10, and by at most 26. Converging and vibrating the structures again in a triple-zeta basis on every atom moved 21 smaller cases' barriers by 1.2 kJ/mol (1.4%) on average, and by at most 4. The forces leave out the grid's response. Adding it, on a finer grid, moved 34 structures' free energies by 0.3 kJ/mol on average (0.4% of a typical barrier), and by at most 3.", "separate_reactants": {"about": "The zero of every level is the cluster alone at 1 mol/L, and the etchant together with its waters at 1 mol/L, each in the continuum.", "cluster": {"centre": "Si2", "centre's_charge": 1.81, "centre's_neighbours": [{"atoms": "Si2–N7", "group": "NH(Si), which leaves", "length_ang": 1.717, "bond_order": 0.75, "charge": -1.2, "hydrogen_bonds_accepted": 0}, {"atoms": "Si2–O1", "group": "OH", "length_ang": 1.654, "bond_order": 0.74, "charge": -0.91, "hydrogen_bonds_accepted": 0, "angle_from_the_leaving_atom": 113}, {"atoms": "Si2–N3", "group": "NH(Si)", "length_ang": 1.715, "bond_order": 0.76, "charge": -1.2, "hydrogen_bonds_accepted": 0, "angle_from_the_leaving_atom": 108}, {"atoms": "Si2–N5", "group": "NH(Si)", "length_ang": 1.712, "bond_order": 0.77, "charge": -1.2, "hydrogen_bonds_accepted": 0, "angle_from_the_leaving_atom": 109}], "highest_filled_eV": -9.811, "lowest_empty_eV": 0.802}, "etchant_with_its_waters": {"molecules": "H₂PO₄⁻ + 4 H₂O", "highest_filled_eV": -10.223}}, "mechanism": "associative: the centre takes a new group, and the bond breaks afterwards", "lowest_path_found": [{"point": "the reactants' complex", "molecules": "Si₄H₁₃N₃O + H₂PO₄⁻ + 4 H₂O", "free_energy_at_25_C_kJ_per_mol": {"ωB97M-V": 18.7, "PBE0-D3(BJ)": 11.2, "r²SCAN-D4": 12.6, "LC-ωPBE-D3(BJ)": 15.1, "ωB97M-V in C-PCM": 19.8}, "energy_without_thermal_terms_by_ωB97M-V_kJ_per_mol": -39.7, "centre": "Si2", "centre's_charge": 1.78, "centre's_neighbours": [{"atoms": "Si2–N7", "group": "NH(Si), which leaves", "length_ang": 1.727, "bond_order": 0.77, "charge": -1.17, "hydrogen_bonds_accepted": 1}, {"atoms": "Si2–O1", "group": "OH", "length_ang": 1.646, "bond_order": 0.75, "charge": -0.89, "hydrogen_bonds_accepted": 1, "angle_from_the_leaving_atom": 109}, {"atoms": "Si2–N3", "group": "NH(Si)", "length_ang": 1.714, "bond_order": 0.78, "charge": -1.19, "hydrogen_bonds_accepted": 0, "angle_from_the_leaving_atom": 113}, {"atoms": "Si2–N5", "group": "NH(Si)", "length_ang": 1.732, "bond_order": 0.73, "charge": -1.18, "hydrogen_bonds_accepted": 1, "angle_from_the_leaving_atom": 109}], "imaginary_modes_counted_as_real_per_cm": ["15i"]}, {"point": "saddle 1", "what": "Between the two ends of its descents, Si2–O17 forms.", "unstable_mode_per_cm": "84i", "that_mode_mostly_changes": ["Si2–O17"], "free_energy_at_25_C_kJ_per_mol": {"ωB97M-V": 75.9, "PBE0-D3(BJ)": 75.9, "r²SCAN-D4": 71.5, "LC-ωPBE-D3(BJ)": 74.9, "ωB97M-V in C-PCM": 82.1}, "energy_without_thermal_terms_by_ωB97M-V_kJ_per_mol": 9.9, "centre": "Si2", "centre's_charge": 1.78, "centre's_neighbours": [{"atoms": "Si2–N7", "group": "NH₂(Si), which leaves", "length_ang": 1.825, "bond_order": 0.56, "charge": -0.98, "hydrogen_bonds_accepted": 0}, {"atoms": "Si2–O1", "group": "OH", "length_ang": 1.675, "bond_order": 0.67, "charge": -0.89, "hydrogen_bonds_accepted": 0, "angle_from_the_leaving_atom": 95}, {"atoms": "Si2–N3", "group": "NH(Si)", "length_ang": 1.703, "bond_order": 0.82, "charge": -1.18, "hydrogen_bonds_accepted": 0, "angle_from_the_leaving_atom": 113}, {"atoms": "Si2–N5", "group": "NH(Si)", "length_ang": 1.704, "bond_order": 0.82, "charge": -1.18, "hydrogen_bonds_accepted": 0, "angle_from_the_leaving_atom": 113}, {"atoms": "Si2–O17", "group": "OH₂", "length_ang": 2.462, "bond_order": 0.16, "charge": -0.79, "hydrogen_bonds_accepted": 0, "angle_from_the_leaving_atom": 79}]}, {"point": "intermediate 1", "what": "an adduct", "molecules": "Si₄H₁₆N₃O₂⁺ + HPO₄²⁻ + 3 H₂O", "free_energy_at_25_C_kJ_per_mol": {"ωB97M-V": 62.2, "PBE0-D3(BJ)": 59.4, "r²SCAN-D4": 53.3, "LC-ωPBE-D3(BJ)": 58.2, "ωB97M-V in C-PCM": 69.8}, "energy_without_thermal_terms_by_ωB97M-V_kJ_per_mol": -9.0, "centre": "Si2", "centre's_charge": 1.75, "centre's_neighbours": [{"atoms": "Si2–N7", "group": "NH₂(Si), which leaves", "length_ang": 2.056, "bond_order": 0.38, "charge": -0.93, "hydrogen_bonds_accepted": 0}, {"atoms": "Si2–O1", "group": "OH", "length_ang": 1.651, "bond_order": 0.74, "charge": -0.93, "hydrogen_bonds_accepted": 0, "angle_from_the_leaving_atom": 86}, {"atoms": "Si2–N3", "group": "NH(Si)", "length_ang": 1.725, "bond_order": 0.79, "charge": -1.17, "hydrogen_bonds_accepted": 0, "angle_from_the_leaving_atom": 89}, {"atoms": "Si2–N5", "group": "NH(Si)", "length_ang": 1.748, "bond_order": 0.73, "charge": -1.18, "hydrogen_bonds_accepted": 1, "angle_from_the_leaving_atom": 90}, {"atoms": "Si2–O17", "group": "OH₂", "length_ang": 1.857, "bond_order": 0.44, "charge": -0.73, "hydrogen_bonds_accepted": 0, "angle_from_the_leaving_atom": 177}]}, {"point": "saddle 2", "what": "Between the two ends of its descents, H40 moves from O17 to O14.", "unstable_mode_per_cm": "395i", "that_mode_mostly_changes": ["O14–H40", "O17–H40"], "free_energy_at_25_C_kJ_per_mol": {"ωB97M-V": 63.1, "PBE0-D3(BJ)": 56.6, "r²SCAN-D4": 51.2, "LC-ωPBE-D3(BJ)": 56.6, "ωB97M-V in C-PCM": 66.4}, "energy_without_thermal_terms_by_ωB97M-V_kJ_per_mol": -9.3, "centre": "Si2", "centre's_charge": 1.74, "centre's_neighbours": [{"atoms": "Si2–N7", "group": "NH₂(Si), which leaves", "length_ang": 1.878, "bond_order": 0.52, "charge": -0.95, "hydrogen_bonds_accepted": 0}, {"atoms": "Si2–O1", "group": "OH", "length_ang": 1.747, "bond_order": 0.58, "charge": -0.94, "hydrogen_bonds_accepted": 0, "angle_from_the_leaving_atom": 87}, {"atoms": "Si2–N3", "group": "NH(Si)", "length_ang": 1.731, "bond_order": 0.78, "charge": -1.16, "hydrogen_bonds_accepted": 0, "angle_from_the_leaving_atom": 115}, {"atoms": "Si2–N5", "group": "NH(Si)", "length_ang": 1.742, "bond_order": 0.77, "charge": -1.15, "hydrogen_bonds_accepted": 1, "angle_from_the_leaving_atom": 117}, {"atoms": "Si2–O17", "group": "OH₂", "length_ang": 1.859, "bond_order": 0.44, "charge": -0.77, "hydrogen_bonds_accepted": 0, "angle_from_the_leaving_atom": 87}], "other_changing_bonds": [{"atoms": "O14–H40", "length_ang": 1.264, "bond_order": 0.37}, {"atoms": "O17–H40", "length_ang": 1.149, "bond_order": 0.47}]}, {"point": "intermediate 2", "what": "an adduct", "molecules": "Si₄H₁₅N₃O₂ + H₂PO₄⁻ + 3 H₂O", "free_energy_at_25_C_kJ_per_mol": {"ωB97M-V": 35.9, "PBE0-D3(BJ)": 36.6, "r²SCAN-D4": 34.9, "LC-ωPBE-D3(BJ)": 34.3, "ωB97M-V in C-PCM": 41.7}, "energy_without_thermal_terms_by_ωB97M-V_kJ_per_mol": -33.4, "note": "It's the same molecule as intermediate 4, but for its conformer and any protons away from the centre, with a like group named as the one that leaves. So no saddle need be crossed between them.", "centre": "Si2", "centre's_charge": 1.77, "centre's_neighbours": [{"atoms": "Si2–N7", "group": "NH₂(Si), which leaves", "length_ang": 2.152, "bond_order": 0.32, "charge": -0.94, "hydrogen_bonds_accepted": 0}, {"atoms": "Si2–O1", "group": "OH", "length_ang": 1.667, "bond_order": 0.73, "charge": -0.92, "hydrogen_bonds_accepted": 0, "angle_from_the_leaving_atom": 82}, {"atoms": "Si2–N3", "group": "NH(Si)", "length_ang": 1.743, "bond_order": 0.69, "charge": -1.2, "hydrogen_bonds_accepted": 0, "angle_from_the_leaving_atom": 87}, {"atoms": "Si2–N5", "group": "NH(Si)", "length_ang": 1.731, "bond_order": 0.77, "charge": -1.17, "hydrogen_bonds_accepted": 0, "angle_from_the_leaving_atom": 87}, {"atoms": "Si2–O16", "group": "OH", "length_ang": 1.761, "bond_order": 0.56, "charge": -0.85, "hydrogen_bonds_accepted": 1, "angle_from_the_leaving_atom": 178}]}, {"point": "saddle 3", "what": "Between the two ends of its descents, Si2–N7 breaks.", "unstable_mode_per_cm": "98i", "that_mode_mostly_changes": ["Si2–N7"], "free_energy_at_25_C_kJ_per_mol": {"ωB97M-V": 35.3, "PBE0-D3(BJ)": 37.5, "r²SCAN-D4": 34.4, "LC-ωPBE-D3(BJ)": 35.7, "ωB97M-V in C-PCM": 36.4}, "energy_without_thermal_terms_by_ωB97M-V_kJ_per_mol": -27.7, "note": "By ωB97M-V, with the thermal terms, it lies under a neighbouring minimum, and so is no barrier from that side.", "centre": "Si2", "centre's_charge": 1.78, "centre's_neighbours": [{"atoms": "Si2–N7", "group": "NH₂(Si), which leaves", "length_ang": 2.329, "bond_order": 0.23, "charge": -0.96, "hydrogen_bonds_accepted": 0}, {"atoms": "Si2–O1", "group": "OH", "length_ang": 1.659, "bond_order": 0.74, "charge": -0.92, "hydrogen_bonds_accepted": 0, "angle_from_the_leaving_atom": 80}, {"atoms": "Si2–N3", "group": "NH(Si)", "length_ang": 1.731, "bond_order": 0.72, "charge": -1.2, "hydrogen_bonds_accepted": 0, "angle_from_the_leaving_atom": 85}, {"atoms": "Si2–N5", "group": "NH(Si)", "length_ang": 1.724, "bond_order": 0.78, "charge": -1.17, "hydrogen_bonds_accepted": 0, "angle_from_the_leaving_atom": 84}, {"atoms": "Si2–O16", "group": "OH", "length_ang": 1.738, "bond_order": 0.58, "charge": -0.86, "hydrogen_bonds_accepted": 1, "angle_from_the_leaving_atom": 177}], "other_imaginary_modes_counted_as_real_per_cm": ["3i"]}, {"point": "the products' complex", "molecules": "Si₃H₁₀N₂O₂ + H₂PO₄⁻ + SiH₅N + 3 H₂O", "free_energy_at_25_C_kJ_per_mol": {"ωB97M-V": -10.7, "PBE0-D3(BJ)": -16.8, "r²SCAN-D4": -21.7, "LC-ωPBE-D3(BJ)": -8.6, "ωB97M-V in C-PCM": -19.2}, "energy_without_thermal_terms_by_ωB97M-V_kJ_per_mol": -64.6, "centre": "Si2", "centre's_charge": 1.83, "centre's_neighbours": [{"atoms": "Si2–N7", "group": "NH₂(Si), which leaves", "length_ang": 3.761, "bond_order": 0, "charge": -1.0, "hydrogen_bonds_accepted": 1}, {"atoms": "Si2–O1", "group": "OH", "length_ang": 1.64, "bond_order": 0.77, "charge": -0.94, "hydrogen_bonds_accepted": 0}, {"atoms": "Si2–N3", "group": "NH(Si)", "length_ang": 1.715, "bond_order": 0.76, "charge": -1.2, "hydrogen_bonds_accepted": 0}, {"atoms": "Si2–N5", "group": "NH(Si)", "length_ang": 1.712, "bond_order": 0.77, "charge": -1.21, "hydrogen_bonds_accepted": 0}, {"atoms": "Si2–O16", "group": "OH", "length_ang": 1.651, "bond_order": 0.71, "charge": -0.91, "hydrogen_bonds_accepted": 1}]}], "barrier": {"at_25_C_kJ_per_mol": {"ωB97M-V": 75.9, "PBE0-D3(BJ)": 75.9, "r²SCAN-D4": 71.5, "LC-ωPBE-D3(BJ)": 74.9, "ωB97M-V in C-PCM": 82.1}, "range_over_the_methods_kJ_per_mol": 10.6, "that_range_as_percent_of_ωB97M-V's_barrier": 14, "by_ωB97M-V_it_runs": "from the separate reactants to saddle 1", "its_parts_by_ωB97M-V_kJ_per_mol": {"energy_in_a_vacuum": -13.7, "the_continuum": 23.6, "zero_point_energy": 9.5, "thermal_enthalpy": -0.5, "minus_T_times_entropy": 57.0}, "the_same_rise_by_the_structures'_B3LYP-D4_kJ_per_mol": 70.7}, "rates": [{"celsius": 25, "barrier_by_ωB97M-V_kJ_per_mol": 75.9, "log10_of_the_rate_per_second_with_1_mol_per_L_of_etchant": {"ωB97M-V": -0.5, "PBE0-D3(BJ)": -0.5, "r²SCAN-D4": 0.3, "LC-ωPBE-D3(BJ)": -0.3, "ωB97M-V in C-PCM": -1.6}, "log10_of_the_dilute_rate_constant_from_the_separate_reactants_by_ωB97M-V_L_per_mol_s": -0.5}, {"celsius": 80, "barrier_by_ωB97M-V_kJ_per_mol": 87.0, "log10_of_the_rate_per_second_with_1_mol_per_L_of_etchant": {"ωB97M-V": 0.0, "PBE0-D3(BJ)": 0.0, "r²SCAN-D4": 0.6, "LC-ωPBE-D3(BJ)": 0.1, "ωB97M-V in C-PCM": -0.9}}, {"celsius": 160, "barrier_by_ωB97M-V_kJ_per_mol": 103.3, "log10_of_the_rate_per_second_with_1_mol_per_L_of_etchant": {"ωB97M-V": 0.5, "PBE0-D3(BJ)": 0.5, "r²SCAN-D4": 1.0, "LC-ωPBE-D3(BJ)": 0.6, "ωB97M-V in C-PCM": -0.2}}], "another_path": {"mechanism": "associative: the centre takes a new group, and the bond breaks afterwards", "points": ["the reactants' complex", {"point": "saddle 4", "what": "Between the two ends of its descents, Si2–O16 forms and H37 moves from O16 to O10.", "unstable_mode_per_cm": "515i", "that_mode_mostly_changes": ["O16–H37", "O10–H37"], "free_energy_at_25_C_kJ_per_mol": {"ωB97M-V": 74.7, "PBE0-D3(BJ)": 70.8, "r²SCAN-D4": 62.9, "LC-ωPBE-D3(BJ)": 69.9, "ωB97M-V in C-PCM": 74.7}, "energy_without_thermal_terms_by_ωB97M-V_kJ_per_mol": 10.5, "note": "By ωB97M-V, with the thermal terms, it lies under a neighbouring minimum, and so is no barrier from that side.", "centre": "Si2", "centre's_charge": 1.72, "centre's_neighbours": [{"atoms": "Si2–N7", "group": "NH(Si), which leaves", "length_ang": 1.772, "bond_order": 0.7, "charge": -1.15, "hydrogen_bonds_accepted": 1}, {"atoms": "Si2–O1", "group": "OH", "length_ang": 1.765, "bond_order": 0.55, "charge": -0.91, "hydrogen_bonds_accepted": 0, "angle_from_the_leaving_atom": 95}, {"atoms": "Si2–N3", "group": "NH(Si)", "length_ang": 1.742, "bond_order": 0.76, "charge": -1.17, "hydrogen_bonds_accepted": 0, "angle_from_the_leaving_atom": 121}, {"atoms": "Si2–N5", "group": "NH(Si)", "length_ang": 1.777, "bond_order": 0.67, "charge": -1.14, "hydrogen_bonds_accepted": 1, "angle_from_the_leaving_atom": 118}, {"atoms": "Si2–O16", "group": "OH", "length_ang": 1.899, "bond_order": 0.42, "charge": -0.79, "hydrogen_bonds_accepted": 2, "angle_from_the_leaving_atom": 88}], "other_changing_bonds": [{"atoms": "O10–H37", "length_ang": 1.141, "bond_order": 0.49}, {"atoms": "O16–H37", "length_ang": 1.295, "bond_order": 0.34}]}, {"point": "intermediate 3", "what": "an adduct", "molecules": "Si₄H₁₄N₃O₂⁻ + H₃PO₄ + 3 H₂O", "free_energy_at_25_C_kJ_per_mol": {"ωB97M-V": 77.3, "PBE0-D3(BJ)": 68.0, "r²SCAN-D4": 65.0, "LC-ωPBE-D3(BJ)": 70.5, "ωB97M-V in C-PCM": 74.2}, "energy_without_thermal_terms_by_ωB97M-V_kJ_per_mol": 9.5, "centre": "Si2", "centre's_charge": 1.73, "centre's_neighbours": [{"atoms": "Si2–N7", "group": "NH(Si), which leaves", "length_ang": 1.746, "bond_order": 0.75, "charge": -1.17, "hydrogen_bonds_accepted": 0}, {"atoms": "Si2–O1", "group": "OH", "length_ang": 1.813, "bond_order": 0.49, "charge": -0.86, "hydrogen_bonds_accepted": 1, "angle_from_the_leaving_atom": 93}, {"atoms": "Si2–N3", "group": "NH(Si)", "length_ang": 1.788, "bond_order": 0.66, "charge": -1.12, "hydrogen_bonds_accepted": 1, "angle_from_the_leaving_atom": 119}, {"atoms": "Si2–N5", "group": "NH(Si)", "length_ang": 1.791, "bond_order": 0.67, "charge": -1.13, "hydrogen_bonds_accepted": 1, "angle_from_the_leaving_atom": 121}, {"atoms": "Si2–O15", "group": "OH", "length_ang": 1.793, "bond_order": 0.53, "charge": -0.88, "hydrogen_bonds_accepted": 1, "angle_from_the_leaving_atom": 91}]}, {"point": "saddle 5", "what": "Between the two ends of its descents, H33 moves from O12 to N3.", "unstable_mode_per_cm": "294i", "that_mode_mostly_changes": ["N3–H33", "O12–H33"], "free_energy_at_25_C_kJ_per_mol": {"ωB97M-V": 76.3, "PBE0-D3(BJ)": 67.1, "r²SCAN-D4": 61.0, "LC-ωPBE-D3(BJ)": 69.5, "ωB97M-V in C-PCM": 76.7}, "energy_without_thermal_terms_by_ωB97M-V_kJ_per_mol": 7.1, "note": "By ωB97M-V, with the thermal terms, it lies under a neighbouring minimum, and so is no barrier from that side.", "centre": "Si2", "centre's_charge": 1.73, "centre's_neighbours": [{"atoms": "Si2–N7", "group": "NH(Si), which leaves", "length_ang": 1.745, "bond_order": 0.76, "charge": -1.17, "hydrogen_bonds_accepted": 0}, {"atoms": "Si2–O1", "group": "OH", "length_ang": 1.81, "bond_order": 0.49, "charge": -0.86, "hydrogen_bonds_accepted": 1, "angle_from_the_leaving_atom": 93}, {"atoms": "Si2–N3", "group": "NH(Si)", "length_ang": 1.804, "bond_order": 0.63, "charge": -1.09, "hydrogen_bonds_accepted": 1, "angle_from_the_leaving_atom": 120}, {"atoms": "Si2–N5", "group": "NH(Si)", "length_ang": 1.784, "bond_order": 0.68, "charge": -1.13, "hydrogen_bonds_accepted": 1, "angle_from_the_leaving_atom": 122}, {"atoms": "Si2–O15", "group": "OH", "length_ang": 1.794, "bond_order": 0.53, "charge": -0.89, "hydrogen_bonds_accepted": 1, "angle_from_the_leaving_atom": 92}], "other_changing_bonds": [{"atoms": "N3–H33", "length_ang": 1.45, "bond_order": 0.28}, {"atoms": "O12–H33", "length_ang": 1.105, "bond_order": 0.54}]}, {"point": "intermediate 4", "what": "an adduct", "molecules": "Si₄H₁₅N₃O₂ + H₂PO₄⁻ + 3 H₂O", "free_energy_at_25_C_kJ_per_mol": {"ωB97M-V": 32.1, "PBE0-D3(BJ)": 35.1, "r²SCAN-D4": 29.6, "LC-ωPBE-D3(BJ)": 32.1, "ωB97M-V in C-PCM": 30.3}, "energy_without_thermal_terms_by_ωB97M-V_kJ_per_mol": -38.8, "note": "It's the same molecule as intermediate 2, but for its conformer and any protons away from the centre, with a like group named as the one that leaves. So no saddle need be crossed between them.", "centre": "Si2", "centre's_charge": 1.75, "centre's_neighbours": [{"atoms": "Si2–N7", "group": "NH(Si), which leaves", "length_ang": 1.735, "bond_order": 0.75, "charge": -1.18, "hydrogen_bonds_accepted": 0}, {"atoms": "Si2–O1", "group": "OH", "length_ang": 1.709, "bond_order": 0.64, "charge": -0.87, "hydrogen_bonds_accepted": 1, "angle_from_the_leaving_atom": 118}, {"atoms": "Si2–N3", "group": "NH₂(Si)", "length_ang": 2.054, "bond_order": 0.39, "charge": -0.94, "hydrogen_bonds_accepted": 0, "angle_from_the_leaving_atom": 89}, {"atoms": "Si2–N5", "group": "NH(Si)", "length_ang": 1.74, "bond_order": 0.74, "charge": -1.18, "hydrogen_bonds_accepted": 0, "angle_from_the_leaving_atom": 121}, {"atoms": "Si2–O16", "group": "OH", "length_ang": 1.747, "bond_order": 0.58, "charge": -0.91, "hydrogen_bonds_accepted": 0, "angle_from_the_leaving_atom": 95}]}, "intermediate 2", "saddle 3", "the products' complex"], "barrier_at_25_C_kJ_per_mol": {"ωB97M-V": 77.3, "PBE0-D3(BJ)": 70.8, "r²SCAN-D4": 65.0, "LC-ωPBE-D3(BJ)": 70.5, "ωB97M-V in C-PCM": 76.7}}, "other_minima": [{"point": "intermediate 5", "what": "an adduct", "molecules": "Si₄H₁₅PN₃O₅⁻ + 4 H₂O", "free_energy_at_25_C_kJ_per_mol": {"ωB97M-V": 18.1, "PBE0-D3(BJ)": 17.9, "r²SCAN-D4": 16.5, "LC-ωPBE-D3(BJ)": 13.5, "ωB97M-V in C-PCM": 24.0}, "energy_without_thermal_terms_by_ωB97M-V_kJ_per_mol": -50.5, "centre": "Si2", "centre's_charge": 1.75, "centre's_neighbours": [{"atoms": "Si2–N7", "group": "NH₂(Si), which leaves", "length_ang": 2.123, "bond_order": 0.34, "charge": -0.94, "hydrogen_bonds_accepted": 0}, {"atoms": "Si2–O1", "group": "OH", "length_ang": 1.661, "bond_order": 0.74, "charge": -0.91, "hydrogen_bonds_accepted": 0, "angle_from_the_leaving_atom": 82}, {"atoms": "Si2–N3", "group": "NH(Si)", "length_ang": 1.729, "bond_order": 0.76, "charge": -1.17, "hydrogen_bonds_accepted": 0, "angle_from_the_leaving_atom": 88}, {"atoms": "Si2–N5", "group": "NH(Si)", "length_ang": 1.759, "bond_order": 0.7, "charge": -1.17, "hydrogen_bonds_accepted": 1, "angle_from_the_leaving_atom": 88}, {"atoms": "Si2–O10", "group": "O(P)", "length_ang": 1.763, "bond_order": 0.54, "charge": -0.98, "hydrogen_bonds_accepted": 0, "angle_from_the_leaving_atom": 175}]}], "net_reaction": {"about": "That bond's reaction with the neutral reagent, between separate molecules in the continuum with no explicit water, each at 1 mol/L but for water, which is pure. Against eight measured equilibria, ωB97M-V's net reactions are 28 kJ/mol (109%) too favourable for the four in which HF replaces a borate's OH, and 6 (47%) off on average for the rest.", "smiles": "O + O[Si](N[SiH3])(N[SiH3])N[SiH3] >> N[SiH3] + O[Si](O)(N[SiH3])N[SiH3]", "free_energy_at_25_C_kJ_per_mol": {"ωB97M-V": -36.5, "PBE0-D3(BJ)": -31.5, "r²SCAN-D4": -39.7, "LC-ωPBE-D3(BJ)": -28.9, "CCSD(T)": -36.4, "ωB97M-V in C-PCM": -41.7}, "energy_without_thermal_terms_by_ωB97M-V_kJ_per_mol": -18.3}, "other_saddles_or_held_points": {"about": "These are the structures' own B3LYP-D4 energies, with no thermal terms, above the reactants' complex. None is on the paths above.", "list": [{"between": ["intermediate 5", "a side reaction's product"], "is_a_saddle": true, "energy_kJ_per_mol": 11.6, "changing_bonds_ang": ["Si–N 2.61"]}, {"between": ["the products' complex", "an adduct"], "is_a_saddle": true, "energy_kJ_per_mol": 25.7, "changing_bonds_ang": ["Si–N 2.52"]}, {"between": ["an adduct", "a side reaction's product"], "is_a_saddle": true, "energy_kJ_per_mol": 26.1, "changing_bonds_ang": ["Si–N 2.57"]}, {"between": ["intermediate 5", "an adduct"], "is_a_saddle": true, "energy_kJ_per_mol": 37.3, "changing_bonds_ang": ["N–H 1.34", "O–H 1.56", "O–H 1.19", "O–H 1.03"]}, {"between": ["an adduct", "an adduct"], "is_a_saddle": true, "energy_kJ_per_mol": 39.9, "changing_bonds_ang": ["Si–O 2.89"]}, {"between": ["the reactants' complex", "intermediate 5"], "is_a_saddle": true, "energy_kJ_per_mol": 45.0, "changing_bonds_ang": ["Si–O 3.16"]}, {"between": ["an adduct", "an adduct"], "is_a_saddle": true, "energy_kJ_per_mol": 52.8, "changing_bonds_ang": ["Si–O 2.47"]}, {"between": ["the reactants' complex", "an adduct"], "is_a_saddle": true, "energy_kJ_per_mol": 55.6, "changing_bonds_ang": ["Si–O 2.46"]}, {"between": ["the reactants' complex", "intermediate 2"], "is_a_saddle": true, "energy_kJ_per_mol": 65.1, "changing_bonds_ang": ["Si–O 1.90", "O–H 1.19", "O–H 1.22"]}]}, "starts_in_the_search": 9092, "series": ["Si(OH)–NHSiH₃, with NHSiH₃ or OSiH₃ on the centre, in which what changes is the number of OSiH₃ groups on the centre", "Si(OH)–NHSiH₃, with OH or NHSiH₃ on the centre, in which what changes is the number of NHSiH₃ groups on the centre", "Si(NHSiH₃)₂(OH)–NHSiH₃ with each etchant"], "structures_ang": {"the separate cluster": ["O -1.642 1.956 1.097", "Si -0.668 0.777 0.466", "N 0.678 0.468 1.483", "Si 1.317 -1.089 1.892", "N -0.124 1.355 -1.051", "Si 1.510 1.366 -1.620", "N -1.495 -0.709 0.227", "Si -1.572 -1.609 -1.249", "H -2.091 1.777 1.937", "H 1.152 1.270 1.901", "H 2.598 -0.873 2.610", "H 1.571 -1.911 0.683", "H 0.411 -1.870 2.775", "H -0.816 1.770 -1.677", "H 2.138 0.027 -1.495", "H 1.485 1.760 -3.050", "H 2.373 2.328 -0.883", "H -2.014 -1.101 1.014", "H -2.256 -2.893 -0.956", "H -2.333 -0.905 -2.315", "H -0.219 -1.894 -1.790"], "the reactants' complex": ["O -0.927 -1.154 1.094", "Si -1.410 0.351 0.636", "N -1.809 1.236 2.050", "Si -0.901 1.389 3.517", "N -0.130 1.221 -0.144", "Si 0.063 2.950 -0.004", "N -2.736 0.205 -0.459", "Si -3.422 1.466 -1.451", "O -1.448 -1.402 -2.689", "O 3.961 -1.589 1.214", "P 2.564 -1.279 0.779", "O 1.578 -1.772 1.945", "O 2.405 0.317 0.762", "O 2.099 -1.840 -0.547", "O 5.704 -2.697 -0.564", "O -0.365 -3.015 -0.686", "O 1.051 -0.266 -2.475", "H -0.820 -1.878 0.403", "H -2.757 1.615 2.073", "H 0.493 0.987 3.224", "H -1.425 0.525 4.608", "H -0.929 2.791 4.005", "H 0.161 0.847 -1.058", "H -1.213 3.691 -0.167", "H 1.006 3.373 -1.067", "H 0.628 3.300 1.321", "H -3.421 -0.503 -0.179", "H -4.467 0.855 -2.307", "H -4.037 2.562 -0.658", "H -2.352 2.049 -2.292", "H -0.570 -0.953 -2.741", "H -1.930 -0.898 -2.002", "H 0.629 -1.545 1.762", "H 1.499 0.627 0.485", "H 5.049 -2.300 0.064", "H 5.163 -3.047 -1.287", "H 0.570 -2.690 -0.688", "H -0.766 -2.609 -1.489", "H 1.521 -0.835 -1.810", "H 1.693 -0.084 -3.177"], "saddle 1": ["O 0.144 -2.284 2.014", "Si 0.894 -1.070 1.137", "N 1.417 -1.884 -0.264", "Si 0.888 -3.451 -0.788", "N 1.945 -0.365 2.277", "Si 1.956 -0.639 3.989", "N -0.630 -0.101 0.877", "Si -2.182 -0.627 1.640", "O -1.427 3.667 -3.491", "O -1.105 1.074 -4.033", "P -0.467 0.244 -2.926", "O -1.348 0.200 -1.668", "O -0.364 -1.299 -3.474", "O 0.980 0.607 -2.637", "O -0.020 2.727 0.933", "O -1.988 2.750 -0.907", "O 1.762 0.842 -0.148", "H 0.661 -3.037 2.332", "H 1.936 -1.354 -0.961", "H 1.274 -4.507 0.183", "H 1.550 -3.731 -2.085", "H -0.584 -3.535 -0.965", "H 2.578 0.357 1.938", "H 3.013 0.228 4.564", "H 0.656 -0.299 4.624", "H 2.255 -2.054 4.327", "H -0.447 0.892 1.132", "H -2.569 -1.922 1.056", "H -2.014 -0.680 3.104", "H -3.158 0.421 1.274", "H -0.562 4.092 -3.591", "H -1.274 2.708 -3.733", "H -0.828 -0.029 -0.183", "H -1.235 -1.684 -3.661", "H -0.140 3.377 1.641", "H -0.750 2.883 0.275", "H -1.796 3.233 -1.743", "H -1.829 1.805 -1.163", "H 1.454 0.787 -1.103", "H 1.351 1.656 0.206"], "intermediate 1": ["O -0.817 0.119 1.638", "Si -0.115 0.898 0.363", "N -0.710 2.436 -0.145", "Si -2.111 2.775 -1.104", "N 1.312 0.184 -0.353", "Si 2.673 0.980 -1.070", "N 1.061 1.838 1.762", "Si 0.215 2.209 3.308", "O -0.353 -0.341 -3.287", "O -0.324 -3.858 -0.519", "P -1.320 -3.155 0.382", "O -0.697 -2.512 1.623", "O -2.293 -4.365 0.890", "O -2.222 -2.152 -0.355", "O 1.981 -1.900 1.667", "O 1.077 -2.317 -2.161", "O -1.259 0.074 -0.846", "H -0.828 -0.883 1.644", "H -0.255 3.273 0.215", "H -2.260 4.255 -1.109", "H -3.357 2.190 -0.549", "H -1.991 2.330 -2.516", "H 1.093 -0.650 -0.910", "H 3.212 1.997 -0.134", "H 2.351 1.675 -2.346", "H 3.721 -0.030 -1.357", "H 1.534 2.671 1.394", "H -1.161 2.653 3.019", "H 0.264 1.016 4.172", "H 0.961 3.319 3.949", "H -1.048 -0.668 -3.878", "H 0.169 -1.141 -3.019", "H 1.820 1.176 1.962", "H -2.976 -4.062 1.510", "H 1.044 -2.213 1.679", "H 1.942 -1.148 1.040", "H 0.558 -2.930 -1.563", "H 1.745 -2.863 -2.598", "H -0.948 -0.007 -1.798", "H -1.688 -0.874 -0.602"], "saddle 2": ["O 1.057 2.264 1.738", "Si 0.265 1.371 0.462", "N -0.915 2.587 0.111", "Si -2.119 2.555 -1.132", "N 1.764 1.049 -0.365", "Si 3.282 1.791 0.030", "N -0.242 0.142 1.789", "Si -1.865 0.437 2.545", "O 0.634 -0.398 -2.981", "O -0.887 -3.812 -0.984", "P -1.300 -2.918 0.160", "O -0.183 -2.551 1.133", "O -2.412 -3.789 0.970", "O -2.039 -1.633 -0.291", "O 2.288 -1.885 0.239", "O 1.363 -2.877 -2.212", "O -0.635 0.277 -0.742", "H 1.138 3.217 1.599", "H -0.857 3.456 0.639", "H -2.761 3.899 -1.113", "H -3.195 1.556 -0.918", "H -1.568 2.353 -2.497", "H 1.716 0.656 -1.305", "H 3.848 1.297 1.309", "H 3.241 3.275 0.083", "H 4.224 1.410 -1.058", "H 0.460 0.214 2.536", "H -1.751 1.683 3.327", "H -2.874 0.543 1.483", "H -2.126 -0.722 3.424", "H 0.062 -0.425 -3.762", "H 0.883 -1.345 -2.792", "H -0.199 -0.866 1.476", "H -2.755 -3.329 1.753", "H 1.408 -2.174 0.596", "H 2.176 -0.923 0.102", "H 0.533 -3.263 -1.827", "H 1.844 -2.560 -1.412", "H -0.190 0.059 -1.606", "H -1.313 -0.621 -0.510"], "intermediate 2": ["O 0.291 -1.607 -1.477", "Si -0.753 -1.139 -0.263", "N -0.116 -0.150 1.023", "Si -0.818 0.034 2.579", "N -2.276 -1.920 -0.001", "Si -3.815 -1.234 -0.387", "N 0.137 -2.818 0.747", "Si 1.776 -2.460 1.359", "O 2.219 2.765 2.399", "O -1.221 2.696 -0.570", "P 0.268 3.207 -0.833", "O 0.314 4.671 -0.544", "O 0.512 3.007 -2.407", "O 1.232 2.304 -0.081", "O 1.212 0.482 -3.084", "O -1.479 0.200 -1.146", "O 3.137 0.843 -1.246", "H 0.499 -0.911 -2.137", "H 0.347 0.703 0.679", "H -1.101 -1.303 3.161", "H -2.099 0.798 2.598", "H 0.129 0.755 3.470", "H -2.316 -2.825 0.461", "H -4.041 -1.035 -1.842", "H -4.837 -2.207 0.089", "H -4.081 0.060 0.291", "H -0.463 -3.115 1.525", "H 2.527 -3.741 1.415", "H 2.489 -1.540 0.457", "H 1.663 -1.918 2.727", "H 1.819 2.608 1.507", "H 1.691 2.220 3.001", "H 0.141 -3.604 0.089", "H 0.708 2.071 -2.689", "H 2.039 0.521 -2.531", "H 1.504 0.349 -3.999", "H -1.344 1.708 -0.775", "H -1.600 0.081 -2.098", "H 3.240 0.048 -0.703", "H 2.464 1.398 -0.764"], "saddle 3": ["O 0.439 -1.838 -1.229", "Si -0.580 -1.328 -0.024", "N 0.103 -0.418 1.280", "Si -0.534 -0.298 2.872", "N -2.062 -2.155 0.283", "Si -3.636 -1.509 -0.031", "N 0.381 -3.179 1.013", "Si 2.016 -2.826 1.583", "O -1.036 6.133 -1.648", "O -1.018 2.508 -0.245", "P 0.491 2.991 -0.450", "O 0.523 4.467 -0.182", "O 0.787 2.790 -2.015", "O 1.417 2.110 0.355", "O 1.516 0.270 -2.671", "O -1.305 0.010 -0.864", "O 3.345 0.628 -0.748", "H 0.734 -1.128 -1.843", "H 0.582 0.440 0.969", "H -0.792 -1.653 3.420", "H -1.817 0.456 2.966", "H 0.449 0.398 3.743", "H -2.056 -3.065 0.735", "H -3.913 -1.291 -1.475", "H -4.611 -2.515 0.469", "H -3.900 -0.228 0.673", "H -0.212 -3.505 1.782", "H 2.799 -4.088 1.665", "H 2.714 -1.920 0.650", "H 1.932 -2.242 2.937", "H -0.472 5.505 -1.127", "H -1.286 5.634 -2.440", "H 0.359 -3.915 0.301", "H 0.996 1.855 -2.289", "H 2.310 0.311 -2.072", "H 1.859 0.150 -3.570", "H -1.154 1.529 -0.466", "H -1.451 -0.097 -1.815", "H 3.420 -0.174 -0.209", "H 2.662 1.187 -0.284"], "the products' complex": ["O 0.484 1.540 -1.496", "Si 1.437 0.623 -0.527", "N 2.871 1.464 -0.105", "Si 3.377 1.939 1.480", "N 1.848 -0.849 -1.298", "Si 3.280 -1.786 -1.082", "N -1.048 2.186 1.824", "Si -1.620 1.760 3.412", "O -0.315 -3.649 -0.820", "O -3.084 1.692 -0.237", "P -3.019 0.474 -1.108", "O -4.317 0.401 -2.064", "O -1.835 0.366 -2.042", "O -3.178 -0.860 -0.258", "O -1.110 -1.757 1.011", "O 0.661 0.317 0.897", "O -0.611 -1.866 -2.850", "H -0.406 1.151 -1.724", "H 3.501 1.723 -0.865", "H 3.621 0.775 2.371", "H 4.644 2.700 1.338", "H 2.374 2.803 2.156", "H 1.141 -1.253 -1.921", "H 3.611 -1.958 0.357", "H 4.476 -1.177 -1.726", "H 3.060 -3.121 -1.691", "H -1.756 2.108 1.076", "H -0.464 1.765 4.341", "H -2.659 2.676 3.960", "H -2.198 0.398 3.327", "H -0.978 -4.352 -0.890", "H -2.349 -1.172 0.250", "H -5.150 0.608 -1.609", "H -0.584 3.093 1.748", "H -0.463 -3.071 -1.610", "H -0.415 -1.054 0.982", "H -0.783 -2.474 0.415", "H 0.055 1.044 1.264", "H -0.960 -2.135 -3.711", "H -1.138 -1.067 -2.577"], "saddle 4": ["O 1.133 -2.342 0.231", "Si 0.503 -0.716 -0.044", "N -0.443 -1.274 -1.396", "Si -0.597 -2.917 -1.881", "N -0.157 -0.726 1.606", "Si 0.480 -1.794 2.826", "N 2.089 0.036 -0.287", "Si 2.546 1.605 0.301", "O 0.084 2.013 -2.784", "O -2.718 0.883 -0.260", "P -3.462 0.344 0.987", "O -3.112 1.318 2.193", "O -2.837 -1.066 1.361", "O -4.930 0.206 0.824", "O -0.942 2.753 1.778", "O -0.285 1.000 -0.243", "O 2.195 0.288 -3.130", "H 1.949 -2.588 -0.221", "H -1.042 -0.613 -1.885", "H 0.666 -3.541 -2.357", "H -1.540 -2.930 -3.037", "H -1.177 -3.820 -0.851", "H -0.345 0.203 1.984", "H 1.961 -1.810 2.938", "H -0.016 -3.182 2.683", "H -0.040 -1.275 4.124", "H 2.857 -0.629 -0.177", "H 2.088 2.700 -0.588", "H 4.032 1.639 0.342", "H 2.046 1.893 1.670", "H 0.872 1.469 -3.029", "H 0.405 2.927 -2.771", "H -2.290 1.891 2.059", "H -1.822 -1.041 1.456", "H -1.156 3.635 1.435", "H -0.571 2.256 1.009", "H -1.579 0.932 -0.242", "H -0.109 1.412 -1.124", "H 2.223 0.161 -2.145", "H 3.043 0.700 -3.354"], "intermediate 3": ["O 0.900 0.374 1.736", "Si 0.930 0.335 -0.076", "N -0.718 1.030 -0.100", "Si -1.247 2.161 1.122", "N 1.142 -1.436 0.081", "Si 2.223 -2.066 1.304", "N 2.306 1.407 -0.167", "Si 2.844 2.225 -1.584", "O -0.716 -0.812 3.438", "O -2.728 -1.699 2.136", "P -2.525 -2.163 0.648", "O -2.518 -0.876 -0.259", "O -3.595 -3.098 0.234", "O -1.094 -2.808 0.550", "O 0.846 0.225 -1.863", "O -0.856 1.088 -3.713", "O -3.042 -0.518 -3.049", "H 1.414 1.063 2.175", "H -0.979 1.349 -1.035", "H -1.828 1.480 2.299", "H -2.319 2.982 0.498", "H -0.180 3.086 1.580", "H 1.283 -1.902 -0.817", "H 2.753 -3.352 0.771", "H 3.384 -1.187 1.587", "H 1.531 -2.372 2.577", "H 2.764 1.693 0.696", "H 3.929 3.156 -1.161", "H 3.423 1.331 -2.623", "H 1.795 3.046 -2.246", "H -0.221 -1.564 3.797", "H -0.087 -0.364 2.794", "H -1.773 -0.156 -0.118", "H -1.904 -1.339 2.636", "H -0.193 0.801 -3.024", "H 1.524 -0.324 -2.280", "H -0.275 -2.196 0.393", "H -0.993 2.034 -3.551", "H -2.904 -0.709 -2.101", "H -2.292 0.073 -3.289"], "saddle 5": ["O 0.839 0.393 1.658", "Si 1.002 0.492 -0.141", "N -0.676 1.152 -0.177", "Si -1.096 2.410 0.981", "N 1.231 -1.276 -0.156", "Si 2.036 -2.100 1.157", "N 2.357 1.589 -0.054", "Si 2.934 2.604 -1.321", "O -0.937 -0.772 3.218", "O -2.172 -2.472 1.746", "P -2.439 -2.062 0.249", "O -2.570 -0.509 0.210", "O -3.619 -2.777 -0.292", "O -1.148 -2.447 -0.586", "O 0.993 0.565 -1.933", "O -0.981 -0.907 -3.097", "O -3.354 0.425 -2.461", "H 1.485 0.866 2.198", "H -0.934 1.434 -1.126", "H -1.705 1.841 2.201", "H -2.110 3.270 0.316", "H 0.056 3.263 1.356", "H 1.531 -1.632 -1.066", "H 2.601 -3.349 0.577", "H 3.165 -1.335 1.745", "H 1.110 -2.496 2.241", "H 2.749 1.801 0.861", "H 3.984 3.481 -0.733", "H 3.561 1.861 -2.448", "H 1.892 3.489 -1.907", "H -0.423 -1.264 3.876", "H -0.255 -0.324 2.632", "H -1.688 0.141 0.057", "H -1.663 -1.793 2.324", "H -0.267 -0.339 -2.706", "H 1.766 0.161 -2.352", "H -0.267 -1.984 -0.335", "H -1.112 -1.596 -2.420", "H -3.351 0.194 -1.515", "H -2.523 0.002 -2.781"], "intermediate 4": ["O 2.171 -0.299 -0.396", "Si 0.731 -1.213 -0.280", "N 0.515 -0.140 1.458", "Si 1.938 -0.020 2.527", "N 0.717 -2.677 0.660", "Si 1.082 -4.261 0.089", "N -0.746 -0.504 -0.851", "Si -1.525 -0.886 -2.335", "O -0.054 2.721 -2.661", "O -1.885 3.366 -0.881", "P -1.755 2.736 0.577", "O -0.306 2.648 0.984", "O -2.523 3.834 1.473", "O -2.570 1.481 0.694", "O 1.790 2.415 -0.731", "O 1.020 -2.127 -1.740", "O -2.267 -0.531 2.494", "H 2.783 -0.608 -1.079", "H 0.245 0.829 1.204", "H 2.720 1.170 2.137", "H 2.752 -1.249 2.444", "H 1.456 0.144 3.921", "H 0.443 -2.638 1.639", "H 0.135 -4.792 -0.927", "H 2.454 -4.399 -0.467", "H 0.997 -5.165 1.271", "H -1.294 0.110 -0.247", "H -1.890 -2.318 -2.502", "H -2.790 -0.101 -2.376", "H -0.735 -0.493 -3.536", "H -1.205 3.062 -1.562", "H -0.186 1.894 -3.150", "H 1.067 2.564 -0.072", "H -2.066 4.691 1.519", "H 0.714 2.549 -2.049", "H 1.994 1.456 -0.635", "H 1.437 -1.664 -2.478", "H -0.318 -0.491 1.959", "H -2.643 -1.307 2.054", "H -2.404 0.212 1.852"], "intermediate 5": ["O 1.417 0.079 -1.742", "Si 0.659 0.415 -0.303", "N 0.296 2.010 0.256", "Si -1.256 2.769 0.188", "N 0.582 -0.917 0.844", "Si 0.449 -0.680 2.557", "N 2.660 0.750 0.320", "Si 3.646 1.642 -0.878", "O -3.611 -0.431 1.841", "O -0.985 0.253 -0.920", "P -1.990 -0.873 -1.358", "O -3.408 -0.366 -0.816", "O -1.613 -2.180 -0.690", "O -2.112 -0.912 -2.861", "O 0.003 0.118 -4.084", "O 2.948 -2.403 0.382", "O -2.377 -2.851 1.775", "H 0.872 0.098 -2.566", "H 1.020 2.567 0.702", "H -1.763 3.003 -1.188", "H -2.308 2.055 0.952", "H -1.082 4.105 0.824", "H 3.056 -0.191 0.441", "H 0.529 -1.992 3.245", "H 1.573 0.173 3.014", "H -0.816 -0.020 2.978", "H 2.704 1.180 1.249", "H 4.248 0.679 -1.819", "H 4.728 2.340 -0.139", "H 2.816 2.652 -1.563", "H -3.183 -1.318 1.959", "H -0.126 -1.587 0.512", "H -3.486 -0.348 0.183", "H -2.978 0.204 2.210", "H -0.203 1.031 -4.333", "H -0.841 -0.243 -3.690", "H 2.971 -2.589 -0.568", "H 2.068 -1.967 0.530", "H -3.001 -3.590 1.724", "H -2.108 -2.664 0.833"]}, "run_times": ["search by a learned potential (OrbMol-v2) plus a model of solvation (40 atoms): 1,310 s on 32 vCPUs (AMD EPYC).", "convergence of saddles, with the descents to their ends, by B3LYP-D4 in C-PCM water, in PySCF, 23 runs (40 atoms): 277 to 5,416 s each on 16 vCPUs (AMD EPYC, Intel Xeon).", "relaxation of the lowest candidates by B3LYP-D4 in C-PCM water, in PySCF, 10 runs (40 atoms): 86 to 1,392 s each on 16 vCPUs (AMD EPYC, Intel Xeon).", "vibrations by B3LYP-D4 in C-PCM water, in PySCF, 24 runs (40 atoms): 900 to 2,688 s each on 32 vCPUs (AMD EPYC, Intel Xeon).", "def2-TZVPD single points in PySCF, in four functionals in SMD water, and in ωB97M-V also in C-PCM and a vacuum, 14 runs (40 atoms): 801 to 1,238 s each on 16 vCPUs (AMD EPYC, Intel Xeon).", "search by a learned potential (OrbMol-v2) plus a model of solvation, 3 runs (17 to 21 atoms): 182 to 856 s each on 16 vCPUs (AMD EPYC, Intel Xeon).", "relaxation of the lowest candidates by B3LYP-D4 in C-PCM water, in PySCF, 3 runs (17 to 21 atoms): 159 to 268 s each on 8 vCPUs (AMD EPYC, Intel Xeon).", "vibrations by B3LYP-D4 in C-PCM water, in PySCF, 3 runs (17 to 21 atoms): 153 to 590 s each on 16 vCPUs (AMD EPYC).", "search by a learned potential (OrbMol-v2) plus a model of solvation, 2 runs (3 to 7 atoms): 10 to 22 s each on 4 vCPUs (AMD EPYC).", "relaxation of the lowest candidates by B3LYP-D4 in C-PCM water, in PySCF, 2 runs (3 to 7 atoms): 17 to 19 s each on 4 vCPUs (AMD EPYC).", "vibrations by B3LYP-D4 in C-PCM water, in PySCF, 2 runs (3 to 7 atoms): 7 to 32 s each on 4 vCPUs (AMD EPYC).", "def2-TZVPD single points in PySCF, in four functionals in SMD water, and in ωB97M-V also in C-PCM and a vacuum, 5 runs (3 to 21 atoms): 18 to 377 s each on 4 vCPUs (AMD EPYC)."]}